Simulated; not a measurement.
{"formula": "Mo2NiB2", "space_group": "Immm", "property": "barrier to an atom's migration", "of": {"atom": "B", "mechanism": "vacancy", "path": "the easiest"}, "method": {"name": "r²SCAN in a supercell, on paths from nudged elastic bands in the learned potential PET-MAD", "program": "The DFT code, with UPET 0.3.1 and ASE 3.30 for the paths", "known_error": ""}, "notes": ["The barrier is the least energy, above the lowest form of one isolated vacancy, at which the hops that were found join into an endless path. The energy to make the vacancy, its binding to other defects, and zero-point motion are left out.", "The supercell has 80 atoms and repeats every 9.5 Å, with the crystal's lattice held. The vacancy is neutral, since the crystal is a metal.", "The potential's own figures and the size corrections come from structures that the learned potential PET-MAD relaxed and DFT didn't. The potential was trained on r²SCAN.", "Each energy has its own size correction, for the strain between the defect and its periodic copies, which the potential finds in a cell of 320 atoms.", "The search follows a limited number of forms and hops, and can miss a lower path.", "Fixed settings of the search for hops, unless a run says otherwise: BFGS relaxes the defect's forms to 0.015 eV/Å or for 150 steps, whichever comes first. Each hop is first relaxed halfway along, in up to 5 of the roomiest ways past the atoms in between. Only hops that may bear on a barrier, and a few more, get a band, by one of those ways. Another way gets one only if its middle lies below that band's top, so a lower way can be missed. A band starts with 5 to 9 images between its ends, and has springs of 1 eV/Å² and the improved tangent. FIRE moves it to 0.3 eV/Å or for 25 steps, and then, with its top image climbing and looser limits for the others, to 0.04 eV/Å or for 80 steps. A band that passes a resting place is split there. A top image that hasn't settled is then moved on its own, by BFGS. A hop is given up if its ends relax to other places, if over 0.12 eV/Å is left on its top image, or if an atom jumps over 2.2 Å between images. In a larger cell BFGS relaxes each form and saddle to 0.01 eV/Å or for 110 steps, with a saddle kept from moving along its unstable mode, or along its band if none is found. It counts as lost there if its fastest atom's distance to one of its 4 nearest neighbours changes by over 0.3 Å. Any band still running 120 minutes into the search is stopped, and so is any relaxation at 180 minutes.", "Fixed settings of the denser bands in PET-MAD: up to 12 hops that still have no saddle, and may decide the easiest path or the barrier that was asked for, get such bands from two starts, and keep the lower. Those have 7 to 35 images between their ends, whatever number the run has set, and springs of 5 eV/Å². FIRE moves them whole for up to 250 steps, and only then do their top images climb, by BFGS. They are given up 220 minutes into the search, and in this potential the search's other two limits on time are 180 minutes longer than usual.", "Fixed settings of DFT's correction of a hop: it takes up to 10 quasi-Newton steps, which start from the potential's force constants and move no atom over 0.2 Å. They end once the next is predicted to change the energy by under 0.02 eV, or 0.06 after the last that is allowed, and that change is added. A saddle whose first forces reach 0.15 eV/Å (rms) is also tested by a step off it, if any step is left."], "structure": {"cell": {"a": 3.178, "b": 4.54, "c": 7.079}, "sites": [["Mo", "4i", 0, 0, 0.3004], ["Ni", "2b", 0, 0.5, 0.5], ["B", "4g", 0, 0.297, 0]], "relaxed_in": "r²SCAN", "starting_structure": "a measured one from the Crystallography Open Database"}, "values": {"barrier_eV": 2.31, "path_crosses_the_crystal": "along b", "hops_calculated_in_DFT": [{"between": "two B sites", "length_Å": 2.7, "direction": "along b", "saddle_above_the_lowest_form_eV": 2.31}], "neighbours_of_the_moving_atom": {"at_the_limiting_saddle": "2 Ni at 1.80 Å and 2 Mo at 2.20 Å", "nearest_other_atom_there": "Mo at 3.09 Å", "nearest_Ni_there_had_they_not_moved": "1.59 Å", "nearest_Ni_when_it_is_on_its_lattice_site": "2 at 2.08 Å"}, "size_correction_in_the_barrier_eV": -0.03, "by_the_learned_potential_alone": {"barrier_eV": 2.1, "energies_along_the_limiting_hop_without_size_correction_eV": [0.0, 0.59, 1.61, 2.13, 1.56, 0.57, 0.01], "limiting_hop_bows_by_Å": 0.0}}, "ground_state": {"method": "r²SCAN", "program": "dft", "energy_above_hull_meV_per_atom": 0, "magnetic_order": "none"}, "notes_on_the_results": {"notes": ["The path also needs 1 other kind of hop, with a lower saddle, which this calculation left to the potential.", "On the potential's vacancy and saddle, r²SCAN found forces of 0.15 eV/Å (rms). Relaxing them in r²SCAN moved atoms by up to 0.04 Å. That took 1 step for the vacancy and 4 steps for the saddle.", "Of 8 candidate hops, the potential has a finished band for 4. The search dropped 4 of the 8 beforehand, for lying over about 5 eV halfway or for sliding to another resting place. With no correction for the cell's size, it has the limiting hop's top at 2.13 eV. The lowest hops that this calculation left to the potential are one of 1.84 Å along b, with its top at 0.96 eV; one of 4.17 Å in the ab plane, at 5.17 eV; one of 4.49 Å along ⟨111⟩, at 5.32 eV.", "By the potential alone, on structures that it relaxed and with its size corrections, joining hops into one network in the ab plane takes 2.9 eV more than its own easiest path.", "Joining hops into one network in all three directions takes 5.70 eV, by a calculation that rests partly on structures which only the potential relaxed.", "In the supercell the potential has 2.13 eV for the saddle that limits its own easiest path, and on the same structures, with no atom moved, a second potential, PET-OMat, has 2.44 eV."]}, "run_times": {"this_property": ["The learned potential PET-MAD, relaxations and nudged elastic bands for a vacancy's hops, then single points of the smaller cell in PET-OMat (79 atoms, at least 4 paths, minima and saddles relaxed again with 319 atoms): 26 min on 16 vCPUs (AMD EPYC).", "The learned potential PET-MAD, finite-difference Hessian to precondition DFT's steps, 2 runs (79 atoms): 2.0 to 2.1 min each on 4 vCPUs (AMD EPYC).", "r²SCAN single point, 8 runs (79 atoms, 75 k-points): 44 s to 3.8 min each on 16 vCPUs (AMD EPYC), summing to 10 min.", "Together these used 9.8 vCPU-hours."]}}